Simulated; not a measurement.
{"formula": "Cu2ZrF8", "space_group": "I222", "property": "magnetic ground state among collinear orders", "method": {"name": "r²SCAN+U (U = 3 eV on Cu)", "program": "dft", "known_error": "It can choose the wrong order, or give one to a crystal that really has none, and on three antiferromagnets of divalent Cu in our tests, r²SCAN with a U made the strongest coupling 1.3 to 1.9 times the measured one. Its competing phases and elements may have used one too. Put on one zero, their energies agreed within 0.13 meV per atom in nine of ten, but about one magnetic run in fifty ended in another state."}, "notes": ["The moments are spins alone, and a site's is that within a sphere whose radius is about 0.4 of its atom's shortest bond.", "A label such as F1 counts that element's sites, in the structure's order.", "In our tests on five chlorides and bromides, the gap in r²SCAN with a U was up to 1.5 eV too narrow. We have tested no fluoride, whose gap may be several eV too narrow."], "caution": "Some of these results are doubtful; see the notes after them.", "structure": {"cell": {"a": 5.043, "b": 5.401, "c": 9.962}, "sites": [["Cu", "4i", 0, 0, 0.2784], ["Zr", "2b", 0.5, 0, 0], ["F", "8k", 0.184, 0.1953, 0.5931], ["F", "8k", 0.2314, 0.1391, 0.8534]], "relaxed_in": "r²SCAN+U (U = 3 eV on Cu)", "starting_structure": "a calculated one from the Alexandria database"}, "values": {"magnetic_order": "antiferromagnetic", "kind_of_order_is_decided_in_this_method": true, "net_moment_μB_per_formula_unit": 0.0, "site_moments_μB": {"Cu": [0.81, -0.81], "F1": [0.05, -0.05], "F2": [0.04, -0.04]}, "list_of_orders": [{"order": "the ground state's order (spins opposed in none of the Cu–Cu pairs at 3.74 Å, all at 4.42 Å and none at 5.04 Å)", "energy_meV_per_magnetic_atom": -0.7}, {"order": "spins opposed in half of the Cu–Cu pairs at 3.74 Å, all at 4.42 Å and all at 5.04 Å", "energy_meV_per_magnetic_atom": -0.2}, {"order": "spins opposed in half of the Cu–Cu pairs at 3.74 Å, all at 4.42 Å and none at 5.04 Å", "energy_meV_per_magnetic_atom": -0.2}, {"order": "spins opposed in half of the Cu–Cu pairs at 3.74 Å, none at 4.42 Å and none at 5.04 Å", "energy_meV_per_magnetic_atom": -0.1}, {"order": "spins opposed in all of the Cu–Cu pairs at 3.74 Å, none at 4.42 Å and none at 5.04 Å", "energy_meV_per_magnetic_atom": -0.1}, {"order": "parallel spins", "energy_meV_per_magnetic_atom": 0}]}, "ground_state": {"method": "r²SCAN+U", "program": "dft", "energy_above_hull_meV_per_atom": 37}, "notes_on_the_results": {"notes": ["By their coarse meshes of k-points, the list's energies can be several meV off.", "The lowest orders that were compared lie within 1 meV per magnetic atom of each other, so in this method the crystal would order only below about 10 K, if at all, unless other pairs of spins couple more strongly.", "Spins are parallel out to 3.74 Å, and opposed in all of the Cu–Cu pairs at 4.42 Å and in none at 5.04 Å. The spins form alternating (001) layers, 5.0 Å apart.", "This is the lowest state found from 11 collinear starts. The list's distances and energies, per Cu, are from rougher runs with fewer k-points, on the structure relaxed from parallel spins. With the full k-points, and relaxed only where that promised a gain, this state lies 0.7 meV per Cu below parallel spins. Relaxing this order promised next to no gain, so its structure is the one to which the parallel start relaxed. The list leaves out further states, from −0.1 up.", "The electrons with a U may settle in several states, and this is the lowest that a search found in this cell."]}}